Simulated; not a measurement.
{"formula": "LaHf2F11", "space_group": "Ibam", "property": "effective masses", "method": {"name": "r²SCAN without spin–orbit coupling or phonons, as the bare bands' conductivity masses, averaged over each edge's carriers at 300 K", "program": "The DFT code and BoltzTraP2 26.3.1"}, "notes": ["A carrier's mass is the harmonic mean over directions.", "The distance to the next band is the least at one k-point, among the states within 0.1 eV of the edge.", "A density-of-states mass gives the effective density of states at 300 K, and can lie under the conductivity mass where a band isn't parabolic.", "Coordinates of k are in the reciprocal axes of the conventional cell.", "The remaining notes are on the crystal's structure and ground state.", "The gap of a halide in r²SCAN is typically 25 to 35% too narrow, by our tests."], "caution": "Some of these results are doubtful; see the notes after them.", "values": {"electron_mass_mₑ": 31, "electron_masses_by_direction_mₑ": {"along c": 23, "along b": 30, "along a": 46}, "electron_density_of_states_mass_mₑ": 26, "effective_density_of_conduction_states_at_300_K_per_cm3": 3.4e+21, "conduction_bottom_at": "zone-boundary point k = (0.5, 0.5, 0)", "distance_to_the_next_conduction_band_eV": 0.0, "hole_mass_mₑ": 9.9, "hole_masses_by_direction_mₑ": {"along b": 7.2, "along a": 12, "along c": 13}, "hole_density_of_states_mass_mₑ": 10, "effective_density_of_valence_states_at_300_K_per_cm3": 8e+20, "valence_top_at": "near k = (0.21, 0, 1)", "distance_to_the_next_valence_band_eV": 0.0}, "structure": {"cell": {"a": 7.76, "b": 10.089, "c": 11.146}, "sites": [["La", "4a", 0, 0, 0.25], ["Hf", "8j", 0.1314, 0.3196, 0], ["F", "4d", 0.5, 0, 0], ["F", "8j", 0.1314, 0.7196, 0], ["F", "16k", 0.1022, 0.1879, 0.1351], ["F", "16k", 0.238, 0.0768, 0.3732]], "relaxed_in": "r²SCAN", "starting_structure": "a calculated one from the Materials Project"}, "ground_state": {"method": "r²SCAN", "program": "dft", "energy_above_hull_meV_per_atom": 8, "magnetic_order": "none"}, "notes_on_the_results": {"notes": ["HSE06 puts the conduction bottom at Γ, so the electrons' masses may differ from these.", "The interpolation failed our checks on a uniform k-mesh of 144 points, so these masses are from one of 360, with any finer points near the band edges."], "on_the_method": {"known_error": "We have no test on bands as narrow as its electrons' and holes', whose masses depend strongly on the functional, and whose real carriers often hop as small polarons."}}, "run_times": {"this_property": ["r²SCAN single point with band energies, 9 runs (28 atoms, 3×3×3 k-mesh): from 13 s (bands at 30 k-points) to 86 s (bands at 419 k-points) on 16 vCPUs (AMD EPYC), summing to 7.1 min.", "r²SCAN single point with band energies, 3 runs (28 atoms, 3×3×3 k-mesh): from 12 s (bands at 1 k-point) to 17 s (bands at 4 k-points) on 4 vCPUs (AMD EPYC), summing to 45 s.", "BoltzTraP2, band interpolation and Boltzmann transport, 2 runs (28 atoms, 29 bands): 8 s (138 irreducible k-points) and 13 s (748 irreducible k-points) on 4 vCPUs (Intel Xeon).", "Together these used 2.0 vCPU-hours."]}}